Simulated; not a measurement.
{"formula": "ScPaTe4", "space_group": "P2/m", "property": "spin–orbit splittings at the band edges", "method": {"name": "r²SCAN with spin–orbit coupling", "program": "dft", "known_error": "In our tests on 11 semiconductors with no atom heavier than tellurium, r²SCAN's split-off energies were typically 5% under the measured ones (in Carrier and Wei, arXiv:cond-mat/0403409), while its gaps are usually too narrow, and its spin splittings have had only one test against measurement (Sakano et al., arXiv:1205.3005)."}, "notes": ["The bands, and so the gap, were made self-consistent with spin–orbit coupling, with no atom moved.", "The crystal has an inversion, which with time reversal keeps every level twofold, so no band's spins are split.", "Coordinates of k are in the reciprocal axes of the conventional cell.", "The remaining notes are on the crystal's structure and ground state.", "Few compounds of Pa have been made, so a missing competing phase is likelier than usual.", "Without spin–orbit coupling, a narrow gap in r²SCAN+rVV10 of a compound of Sb, Te, Hg or Tl can be too wide as well as too narrow.", "With spin–orbit coupling a gap in r²SCAN+rVV10 is usually too narrow, so it needn't be nearer the real one than the gap without."], "caution": "Some of these results are doubtful; see the notes after them.", "structure": {"cell": {"a": 6.737, "b": 4.246, "c": 7.183, "beta": 90.28}, "sites": [["Sc", "1a", 0, 0, 0], ["Pa", "1f", 0, 0.5, 0.5], ["Te", "2m", 0.2608, 0, 0.673], ["Te", "2n", 0.2501, 0.5, 0.1618]], "relaxed_in": "r²SCAN+rVV10", "starting_structure": "a calculated one from the Alexandria database"}, "values": {"r²SCAN_gap_without_the_coupling_eV": 0.87, "r²SCAN_gap_with_the_coupling_eV": 0.71, "valence_top_at": "near k = (0.04, 0, −0.37)", "conduction_bottom_at": "near k = (0.24, 0.5, −0.25)", "valence_spin_splitting_meV": 0, "valence_spin_splitting_coefficient_α_eV_Å": 0, "conduction_spin_splitting_meV": 0, "conduction_spin_splitting_coefficient_α_eV_Å": 0}, "ground_state": {"method": "r²SCAN+rVV10", "program": "dft", "energy_above_hull_meV_per_atom": 26, "magnetic_order": "none"}, "notes_on_the_results": {"notes": ["In so narrow a gap the coupling may have inverted the bands, which this calculation doesn't check.", "Without the coupling, the conduction edge at the zone-boundary point k = (0.5, 0, −0.5) has three levels within 339 meV. With it, the second pair of levels there lies 289 meV higher than the first, and the third 472 meV higher. The closest fit to one threefold level has a split-off energy of 272 meV. That doesn't count as a value, since they may be unrelated f levels of Pa.", "Without the coupling, the valence edge isn't a threefold level that lies clear of the other bands, so it gets no split-off energy."]}, "run_times": {"this_property": ["r²SCAN single point, 2 runs (6 atoms): 8 s (48 k-points) and 17 s (180 k-points) on 4 vCPUs (Intel Xeon).", "r²SCAN single point with band energies (6 atoms, 120 k-points, bands at 192 k-points): 12 s on 16 vCPUs (Intel Xeon).", "r²SCAN single point with band energies, 2 runs (6 atoms, 120 k-points): 17 s (bands at 20 k-points) and 18 s (bands at 31 k-points) on 4 vCPUs (Intel Xeon).", "r²SCAN+SOC single point with band energies (6 atoms, 72 k-points, with a search for the band edges over many further k-points): 13 s on 16 vCPUs (Intel Xeon).", "Together these used 11 vCPU-minutes."]}}